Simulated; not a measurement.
{"formula": "KAlP", "space_group": "C2/m", "property": "relaxed structure and formation energy", "method": {"name": "r²SCAN", "program": "dft", "known_error": "On compounds other than oxides and halides in our tests, it missed measured formation enthalpies by 0.06 eV per atom and volumes by 1.6% on average. Its competing phases and elements may have used any of our builds. Put on one zero, their energies agreed within 0.13 meV per atom in nine of ten, but about one magnetic run in fifty ended in another state."}, "notes": ["A learned potential took the relaxation's first steps, and DFT finished it. No distortion of lower symmetry was looked for, except any that an order of spins or orbitals brings, so the crystal may be unstable against one.", "The hull is built from a list of measured and predicted phases of these elements, in the same method. Most of those were relaxed by a learned potential and then loosely by DFT, which in a few left the potential's cell as it was.", "The formation energy is relative to bcc K, fcc Al and black P (measured enthalpies usually start from red P or else from white P, which lies higher).", "Our list of phases has no other structure of this formula, so none was compared."], "structure": {"cell": {"a": 10.508, "b": 3.911, "c": 8.041, "beta": 119.48}, "sites": [["K", "4i", 0.0685, 0, 0.3628], ["Al", "4i", 0.3511, 0, 0.9562], ["P", "4i", 0.2909, 0, 0.2161]], "relaxed_in": "r²SCAN", "before_relaxation": {"source": "a calculated one from the Alexandria database", "space_group": "C2/m", "cell": {"a": 10.551, "b": 3.927, "c": 8.139, "beta": 119.43}, "sites": [["K", "4i", 0.0676, 0, 0.3586], ["Al", "4i", 0.3513, 0, 0.9568], ["P", "4i", 0.2909, 0, 0.2152]]}}, "values": {"formation_energy_eV_per_atom": -0.617, "energy_above_hull_meV_per_atom": 38, "cohesive_energy_eV_per_atom": 3.23, "band_gap_eV": 0.83, "gap_is_direct": false, "least_direct_gap_eV": 1.54, "density_g_per_cm3": 2.24, "volume_Å3_per_atom": 23.97, "magnetic_order": "none", "dimensions_of_bonding": 3, "is_polar": false, "nearest_neighbours_Å": {"Al–P": 2.44, "K–P": 3.09}, "neighbours": {"K": "5 P (1 at 3.09, 2 at 3.22 and 2 at 3.54 Å), 1 K at 3.17 Å and 2 Al at 3.52 Å", "Al": "3 P (2 at 2.44 and 1 at 2.46 Å) and 1 Al at 2.85 Å [AlP₃, with angles of 98 and 107°]", "P": "3 Al (2 at 2.44 and 1 at 2.46 Å) and 5 K (1 at 3.09, 2 at 3.22 and 2 at 3.54 Å)"}, "lowest_mixture_of_other_formulas": [{"formula": "K3Al2P3", "space_group": "P2_1/m", "share_of_atoms": 0.889, "formation_energy_eV_per_atom": -0.737, "structure_is_by_analogy": true}, {"formula": "Al", "share_of_atoms": 0.111}], "energy_above_that_mixture_meV_per_atom": 38}, "notes_on_the_results": {"notes": ["Through its 3 P, Al shares edges with 2 Al, and corners with 2 Al (Al–P–Al 107°). That count leaves out K.", "The strongest bonds, judged by their lengths, form a three-dimensional network, which would be layers without the K–P bonds of 3.54 Å or more.", "No moments survive from a start with parallel spins.", "The band gap is indirect, from a point near k = (1, 0.12, −0.5) to a point near k = (0.02, 0, 0.13). The least direct gap lies at the zone-boundary point k = (1, 0, 0). Here k is in the reciprocal axes of the conventional cell.", "At its size, the gap in r²SCAN is typically 20 to 40% too narrow, by our tests, and can be under half the real one."]}, "run_times": {"relaxation_and_ground_state": ["The learned potential PET-MAD, first guess at the structure, which DFT may not use (6 atoms): 11 s on 4 vCPUs (AMD EPYC).", "r²SCAN single point, 2 runs (6 atoms): 10 s (288 k-points) and 12 s (72 k-points, spin-polarised) on 4 vCPUs (Intel Xeon).", "r²SCAN relaxation (6 atoms, 120 k-points, 7 steps): 14 s on 4 vCPUs (Intel Xeon).", "r²SCAN single point with band energies (6 atoms, 180 k-points, bands at 271 k-points): 6 s on 16 vCPUs (Intel Xeon).", "r²SCAN single point with band energies (6 atoms, 180 k-points, bands at 34 k-points): 12 s on 4 vCPUs (Intel Xeon).", "Together these used 5.5 vCPU-minutes."]}}